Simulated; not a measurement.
{"subject": "A step of wet etching: the Si–O bond of Si(OH)₂F–OSi(OH)₃, attacked in water by HF₂⁻, with 4 further water molecules", "context": "The cluster is a free molecule that stands for one site of SiO₂, with no lattice to hold it. The etchant is met in buffered and dilute HF. Clusters and etchants are crossed systematically, so this needn't be a workable etch, and one step's rate isn't a film's etch rate.", "cluster_smiles": "O[Si](O)(O)[O:2][Si:1](O)(O)F", "etchant_smiles": "[F-:3].F", "numbered_atoms": "1 is the centre, 2 leaves it, and 3 or an atom like it attacks. Protons on N, O, S and halogens are free to move, so the names are of the starting forms.", "total_charge": -1, "method": {"search": "A learned potential (OrbMol-v2), with a correction for the solvent that we fitted to DFT, searched at random for the complexes, intermediates and saddles, with protons passing directly or by way of the other molecules. It kept only paths on which the named etchant breaks the named bond, though a water may bind the centre too, and which leave the cluster's other bonds whole. So an attack by another of the molecules, on another bond or on a capping group may be faster. Most of that search ran on a quicker network that we taught to copy the potential, which then refined the lowest. All structures are closed shells, so no path by way of radicals, or of the solid's own electrons and holes, was searched.", "structures_and_vibrations": "B3LYP-D4 in PySCF, in a C-PCM continuum of water with SMD's radii (but at least 2 Å for metals), then converged the lowest candidates, followed each saddle downhill to both its ends by relaxations in short steps, and gave the vibrations, by differences of its forces. Its basis is def2-SVP on H to F, and def2-TZVP on heavier atoms without the main groups' f functions, with diffuse functions on N, chalcogens and halogens. Every structure, vibration and energy here is from DFT or beyond. ", "energies": "Final energies are single points by PySCF, in the def2-TZVPD basis with density fitting, in SMD's continuum of water at 25 °C, with SMD18's radii for Br and I and at least 2 Å for each metal. Elements past Kr have def2's scalar-relativistic core potentials, and there is no other relativity, no spin–orbit coupling and no counterpoise correction. The second continuum is C-PCM, with 1.2 times the van der Waals radii (1.32 Å for H, and at least 2.4 Å for metals) and no surface tensions. The values in a vacuum are on the same structures. There most ions with two or more negative charges don't bind their last electrons, which only the basis holds in. CCSD(T) is a composite estimate of its basis limit in a vacuum, with ωB97M-V's solvation energy added: Hartree–Fock in quadruple zeta, MP2's correlation extrapolated from triple and quadruple zeta (both by PySCF), and Psi4's DLPNO-CCSD(T) less its local MP2 in triple zeta, with its normal cut-offs, but for a tight one on pairs and looser ones on triples. The bases are jun-cc-pV(n+d)Z for H, B to F and Al to Cl, cc-pwCVnZ for the d block, and aug-cc-pwCVnZ less its highest diffuse shell for the heavier p block, with core potentials from Cu on. The d block's outer cores and the heavier p block's d shells are correlated, and other cores are frozen. On 14 small reactions of ours, the local approximation was 0.014 eV (0.6% of their mean size) from canonical CCSD(T) on average, and at most 0.04 eV (3%), and bound every complex a little too weakly.", "charges_and_bond_orders": "Charges, Wiberg's bond orders (both in intrinsic atomic orbitals) and frontier levels are ωB97M-V's in SMD. Atoms are numbered by their lines in that point's own structure, and angles are in degrees.", "free_energies": "A free energy adds to each method's energy the zero-point and thermal terms of a rigid rotor and harmonic oscillator, with Grimme's free-rotor entropy for soft modes, at 1 mol/L. Each state is the lowest arrangement that was found for it, with no symmetry number or entropy of conformers, so values are for one bond. Changes of conformer and of hydrogen bonds, the moves of protons away from an intermediate's centre or within the reactants' and products' complexes, and a metal's uptake of water are all taken to be fast.", "barriers_and_rates": "The barrier is the largest rise in free energy along the path, from the separate reactants, their complex, or any intermediate that is reached before that rise's top. B3LYP-D4, with estimated thermal terms, judges which minima off the path are so reached. But where such a minimum seemed deep enough to raise the barrier, and its way in lay within about 30 kJ/mol of that top, ωB97M-V at 25 °C settles it for all methods. Every method's barrier is along the path that is lowest by ωB97M-V, which needn't be its own lowest. Rates are Eyring's, with no tunnelling or recrossing. The continuum is that of pure water at 25 °C at every temperature, which is a rough stand-in for a hot or concentrated bath, and its own entropy is counted in the energy. Bringing molecules together costs a gas's entropy here, so a barrier from the separate reactants probably grows too fast with temperature, by roughly 15 kJ/mol in 100 K, and these rates give no reliable activation energy."}, "known_errors": "These calculations missed their check against measurements, in every method. On 31 measured rates of molecules in water, ωB97M-V's barriers are 13 kJ/mol (17%) off on average, which is over a hundredfold in rate. It orders 49 of 53 clearly different pairs of molecules' rates rightly, but its differences are about as far off as the measured ones are large. Against 19 etch rates of Si, Ge and their compounds, each taken as one site's barrier, it's 27 kJ/mol (30%) off, and orders only 16 of 21 clear pairs rightly, so it doesn't predict selectivities. Its 22 activation energies are 30 kJ/mol (51%) too low on average. No molecule tested an oxidation, fluoride's attack on Si, or any bond of Si or Ge but Si–O, and nothing tested HfO₂, ZrO₂, a low-k film or any III–V compound but AlN. For Si–O bonds, ωB97M-V's barriers are 13 kJ/mol (19%) too high on average for four methylsiloxanes with H₃O⁺ and OH⁻, but 30 (30%) too low against six etch rates of silica. In our own tests, three new searches in place of the one, with an earlier and less thorough way of following them up, moved 102 barriers by 4 kJ/mol (6%) on average, 13 of them by over 10, and by at most 26. Converging and vibrating the structures again in a triple-zeta basis on every atom moved 21 smaller cases' barriers by 1.2 kJ/mol (1.4%) on average, and by at most 4. The forces leave out the grid's response. Adding it, on a finer grid, moved 34 structures' free energies by 0.3 kJ/mol on average (0.4% of a typical barrier), and by at most 3.", "separate_reactants": {"about": "The zero of every level is the cluster alone at 1 mol/L, and the etchant together with its waters at 1 mol/L, each in the continuum. The etchant's waters are arranged as in a further search, for forms with fewer hydrogen bonds, whose softer vibrations lower the free energy. ", "cluster": {"centre": "Si6", "centre's_charge": 2.04, "centre's_neighbours": [{"atoms": "Si6–O5", "group": "O(Si), which leaves", "length_ang": 1.609, "bond_order": 0.73, "charge": -1.03, "hydrogen_bonds_accepted": 0}, {"atoms": "Si6–O7", "group": "OH", "length_ang": 1.621, "bond_order": 0.78, "charge": -0.91, "hydrogen_bonds_accepted": 0, "angle_from_the_leaving_atom": 114}, {"atoms": "Si6–O8", "group": "OH", "length_ang": 1.618, "bond_order": 0.78, "charge": -0.91, "hydrogen_bonds_accepted": 0, "angle_from_the_leaving_atom": 109}, {"atoms": "Si6–F9", "group": "F", "length_ang": 1.608, "bond_order": 0.63, "charge": -0.58, "hydrogen_bonds_accepted": 0, "angle_from_the_leaving_atom": 106}], "highest_filled_eV": -11.588, "lowest_empty_eV": 0.46, "imaginary_modes_counted_as_real_per_cm": ["20i"]}, "etchant_with_its_waters": {"molecules": "HF₂⁻ + 4 H₂O", "highest_filled_eV": -11.241, "imaginary_modes_counted_as_real_per_cm": ["29i", "7i"]}}, "mechanism": "associative: the centre takes a new group, and the bond breaks afterwards", "lowest_path_found": [{"point": "the reactants' complex", "molecules": "Si₂H₅O₆F + 2 F⁻ + H₃O⁺ + 3 H₂O", "free_energy_at_25_C_kJ_per_mol": {"ωB97M-V": 5.5, "PBE0-D3(BJ)": -12.1, "r²SCAN-D4": -18.2, "LC-ωPBE-D3(BJ)": 4.5, "ωB97M-V in C-PCM": -0.3}, "energy_without_thermal_terms_by_ωB97M-V_kJ_per_mol": -90.9, "centre": "Si6", "centre's_charge": 2.0, "centre's_neighbours": [{"atoms": "Si6–O5", "group": "O(Si), which leaves", "length_ang": 1.616, "bond_order": 0.72, "charge": -1.03, "hydrogen_bonds_accepted": 0}, {"atoms": "Si6–O7", "group": "OH", "length_ang": 1.62, "bond_order": 0.79, "charge": -0.95, "hydrogen_bonds_accepted": 0, "angle_from_the_leaving_atom": 111}, {"atoms": "Si6–O8", "group": "OH", "length_ang": 1.615, "bond_order": 0.8, "charge": -0.95, "hydrogen_bonds_accepted": 0, "angle_from_the_leaving_atom": 112}, {"atoms": "Si6–F9", "group": "F", "length_ang": 1.609, "bond_order": 0.62, "charge": -0.59, "hydrogen_bonds_accepted": 0, "angle_from_the_leaving_atom": 107}]}, {"point": "saddle 1", "what": "Between the two ends of its descents, Si6–F11 forms and H25 moves from O13 to F10.", "unstable_mode_per_cm": "187i", "that_mode_mostly_changes": ["Si6–F11"], "free_energy_at_25_C_kJ_per_mol": {"ωB97M-V": 28.2, "PBE0-D3(BJ)": 22.0, "r²SCAN-D4": 10.7, "LC-ωPBE-D3(BJ)": 31.8, "ωB97M-V in C-PCM": 23.5}, "energy_without_thermal_terms_by_ωB97M-V_kJ_per_mol": -65.3, "centre": "Si6", "centre's_charge": 1.97, "centre's_neighbours": [{"atoms": "Si6–O5", "group": "O(Si), which leaves", "length_ang": 1.623, "bond_order": 0.7, "charge": -1.02, "hydrogen_bonds_accepted": 0}, {"atoms": "Si6–O7", "group": "OH", "length_ang": 1.64, "bond_order": 0.75, "charge": -0.91, "hydrogen_bonds_accepted": 0, "angle_from_the_leaving_atom": 116}, {"atoms": "Si6–O8", "group": "OH", "length_ang": 1.642, "bond_order": 0.75, "charge": -0.91, "hydrogen_bonds_accepted": 0, "angle_from_the_leaving_atom": 117}, {"atoms": "Si6–F9", "group": "F", "length_ang": 1.64, "bond_order": 0.56, "charge": -0.62, "hydrogen_bonds_accepted": 0, "angle_from_the_leaving_atom": 101}, {"atoms": "Si6–F11", "group": "F", "length_ang": 2.252, "bond_order": 0.19, "charge": -0.65, "hydrogen_bonds_accepted": 2, "angle_from_the_leaving_atom": 85}], "other_changing_bonds": [{"atoms": "F10–H25", "length_ang": 1.233, "bond_order": 0.33}, {"atoms": "O13–H25", "length_ang": 1.128, "bond_order": 0.5}]}, {"point": "intermediate 1", "what": "an adduct", "molecules": "Si₂H₅O₆F₂⁻ + HF + 4 H₂O", "free_energy_at_25_C_kJ_per_mol": {"ωB97M-V": 7.8, "PBE0-D3(BJ)": 5.5, "r²SCAN-D4": -3.6, "LC-ωPBE-D3(BJ)": 13.7, "ωB97M-V in C-PCM": 2.6}, "energy_without_thermal_terms_by_ωB97M-V_kJ_per_mol": -89.4, "centre": "Si6", "centre's_charge": 1.96, "centre's_neighbours": [{"atoms": "Si6–O5", "group": "O(Si), which leaves", "length_ang": 1.658, "bond_order": 0.66, "charge": -1.03, "hydrogen_bonds_accepted": 0}, {"atoms": "Si6–O7", "group": "OH", "length_ang": 1.668, "bond_order": 0.73, "charge": -0.92, "hydrogen_bonds_accepted": 0, "angle_from_the_leaving_atom": 119}, {"atoms": "Si6–O8", "group": "OH", "length_ang": 1.69, "bond_order": 0.64, "charge": -0.83, "hydrogen_bonds_accepted": 1, "angle_from_the_leaving_atom": 118}, {"atoms": "Si6–F9", "group": "F", "length_ang": 1.694, "bond_order": 0.5, "charge": -0.66, "hydrogen_bonds_accepted": 0, "angle_from_the_leaving_atom": 93}, {"atoms": "Si6–F11", "group": "F", "length_ang": 1.76, "bond_order": 0.45, "charge": -0.63, "hydrogen_bonds_accepted": 1, "angle_from_the_leaving_atom": 91}]}, {"point": "saddle 2", "what": "Between the two ends of its descents, Si6–O5 breaks and H27 moves from O13 to O5.", "unstable_mode_per_cm": "28i", "that_mode_mostly_changes": ["O5–Si6"], "free_energy_at_25_C_kJ_per_mol": {"ωB97M-V": 37.9, "PBE0-D3(BJ)": 36.1, "r²SCAN-D4": 24.4, "LC-ωPBE-D3(BJ)": 47.6, "ωB97M-V in C-PCM": 28.3}, "energy_without_thermal_terms_by_ωB97M-V_kJ_per_mol": -56.9, "centre": "Si6", "centre's_charge": 2.04, "centre's_neighbours": [{"atoms": "Si6–O5", "group": "OH(Si), which leaves", "length_ang": 2.701, "bond_order": 0.08, "charge": -0.92, "hydrogen_bonds_accepted": 0}, {"atoms": "Si6–O7", "group": "OH", "length_ang": 1.598, "bond_order": 0.83, "charge": -0.93, "hydrogen_bonds_accepted": 0, "angle_from_the_leaving_atom": 81}, {"atoms": "Si6–O8", "group": "OH", "length_ang": 1.627, "bond_order": 0.75, "charge": -0.9, "hydrogen_bonds_accepted": 1, "angle_from_the_leaving_atom": 75}, {"atoms": "Si6–F9", "group": "F", "length_ang": 1.599, "bond_order": 0.63, "charge": -0.58, "hydrogen_bonds_accepted": 0, "angle_from_the_leaving_atom": 74}, {"atoms": "Si6–F10", "group": "F", "length_ang": 1.617, "bond_order": 0.61, "charge": -0.6, "hydrogen_bonds_accepted": 0, "angle_from_the_leaving_atom": 175}]}, {"point": "the products' complex", "molecules": "SiH₂O₂F₃⁻ + SiH₄O₄ + 4 H₂O", "free_energy_at_25_C_kJ_per_mol": {"ωB97M-V": -8.5, "PBE0-D3(BJ)": -7.9, "r²SCAN-D4": -18.0, "LC-ωPBE-D3(BJ)": 3.5, "ωB97M-V in C-PCM": -15.3}, "energy_without_thermal_terms_by_ωB97M-V_kJ_per_mol": -112.7, "centre": "Si6", "centre's_charge": 2.0, "centre's_neighbours": [{"atoms": "Si6–O5", "group": "OH(Si), which leaves", "length_ang": 4.623, "bond_order": 0, "charge": -0.92, "hydrogen_bonds_accepted": 1}, {"atoms": "Si6–O7", "group": "OH", "length_ang": 1.663, "bond_order": 0.7, "charge": -0.88, "hydrogen_bonds_accepted": 1}, {"atoms": "Si6–O8", "group": "OH", "length_ang": 1.678, "bond_order": 0.68, "charge": -0.88, "hydrogen_bonds_accepted": 1}, {"atoms": "Si6–F9", "group": "F", "length_ang": 1.687, "bond_order": 0.51, "charge": -0.65, "hydrogen_bonds_accepted": 0}, {"atoms": "Si6–F10", "group": "F", "length_ang": 1.64, "bond_order": 0.59, "charge": -0.61, "hydrogen_bonds_accepted": 0}, {"atoms": "Si6–F11", "group": "F", "length_ang": 1.737, "bond_order": 0.47, "charge": -0.63, "hydrogen_bonds_accepted": 1}]}], "barrier": {"at_25_C_kJ_per_mol": {"ωB97M-V": 37.9, "PBE0-D3(BJ)": 48.2, "r²SCAN-D4": 42.6, "LC-ωPBE-D3(BJ)": 47.6}, "range_over_the_methods_kJ_per_mol": 19.6, "that_range_as_percent_of_ωB97M-V's_barrier": 52, "by_ωB97M-V_it_runs": "from the separate reactants to saddle 2", "its_parts_by_ωB97M-V_kJ_per_mol": {"energy_in_a_vacuum": -128.4, "the_continuum": 71.5, "zero_point_energy": 22.0, "thermal_enthalpy": -11.0, "minus_T_times_entropy": 83.8}, "the_same_rise_by_the_structures'_B3LYP-D4_kJ_per_mol": 32.9}, "rates": [{"celsius": 25, "barrier_by_ωB97M-V_kJ_per_mol": 37.9, "log10_of_the_rate_per_second_with_1_mol_per_L_of_etchant": {"ωB97M-V": 6.2, "PBE0-D3(BJ)": 4.3, "r²SCAN-D4": 5.3, "LC-ωPBE-D3(BJ)": 4.5, "ωB97M-V in C-PCM": 7.8}, "log10_of_the_dilute_rate_constant_from_the_separate_reactants_by_ωB97M-V_L_per_mol_s": 6.2}, {"celsius": 80, "barrier_by_ωB97M-V_kJ_per_mol": 52.6, "log10_of_the_rate_per_second_with_1_mol_per_L_of_etchant": {"ωB97M-V": 5.1, "PBE0-D3(BJ)": 5.3, "r²SCAN-D4": 6.6, "LC-ωPBE-D3(BJ)": 3.6, "ωB97M-V in C-PCM": 6.5}}], "net_reaction": {"about": "That bond's reaction with the neutral reagent, between separate molecules in the continuum with no explicit water, each at 1 mol/L but for water, which is pure. Against eight measured equilibria, ωB97M-V's net reactions are 28 kJ/mol (109%) too favourable for the four in which HF replaces a borate's OH, and 6 (47%) off on average for the rest. Against the NBS tables (Wagman et al., J. Phys. Chem. Ref. Data 11, Suppl. 2, 1982), ωB97M-V in SMD hydrates a lone HF 14 kJ/mol (43%) too weakly, and a water 4 kJ/mol (16%) too strongly, which by itself makes the side with HF too high.", "smiles": "F + O[Si](O)(O)O[Si](O)(O)F >> O[Si](O)(F)F + O[Si](O)(O)O", "free_energy_at_25_C_kJ_per_mol": {"ωB97M-V": -26.9, "PBE0-D3(BJ)": -25.4, "r²SCAN-D4": -29.9, "LC-ωPBE-D3(BJ)": -23.7, "CCSD(T)": -26.3, "ωB97M-V in C-PCM": -23.3}, "energy_without_thermal_terms_by_ωB97M-V_kJ_per_mol": -18.4}, "other_saddles_or_held_points": {"about": "These are the structures' own B3LYP-D4 energies, with no thermal terms, above the reactants' complex. None is on the paths above.", "list": [{"between": ["the products' complex", "an adduct"], "is_a_saddle": true, "energy_kJ_per_mol": 57.9, "changing_bonds_ang": ["O–Si 2.22"]}, {"between": ["the products' complex", "an adduct"], "is_a_saddle": true, "energy_kJ_per_mol": 58.4, "changing_bonds_ang": ["O–Si 2.37"]}, {"between": ["an adduct", "an adduct"], "is_a_saddle": true, "energy_kJ_per_mol": 65.4, "changing_bonds_ang": ["O–H 1.22", "O–H 1.21"]}, {"between": ["intermediate 1", "an adduct"], "is_a_saddle": true, "energy_kJ_per_mol": 82.7, "changing_bonds_ang": ["Si–F 2.24", "F–H 1.13", "O–H 1.22"]}]}, "starts_in_the_search": 9716, "doubts": ["Some of these results are doubtful; see the notes after them."], "series": ["Si–OSi(OH)₃, with OH or F on the centre, in which what changes is the number of F groups on the centre", "M(OH)₂F–OM(OH)₃, in which what changes is the element M", "Si(OH)₂F–OSi(OH)₃ with each etchant"], "structures_ang": {"the separate cluster": ["O -1.373 -2.008 1.056", "Si -1.193 -0.834 -0.059", "O -0.459 -1.336 -1.431", "O -2.723 -0.322 -0.278", "O -0.245 0.373 0.488", "Si 1.176 1.127 0.499", "O 1.483 1.993 -0.837", "O 2.341 0.025 0.709", "F 1.125 2.130 1.755", "H -0.593 -2.498 1.358", "H -0.848 -2.066 -1.935", "H -2.898 0.391 -0.910", "H 0.929 2.752 -1.075", "H 3.277 0.275 0.660"], "the reactants' complex": ["O -1.828 0.010 0.560", "Si -1.544 -1.398 -0.222", "O -2.893 -2.326 -0.197", "O -0.440 -2.325 0.516", "O -1.105 -1.066 -1.756", "Si -0.529 -0.206 -2.997", "O -0.987 1.345 -2.903", "O 1.055 -0.439 -3.214", "F -1.210 -0.785 -4.335", "F 2.498 0.283 -1.262", "F -0.910 2.158 -0.474", "O 1.498 0.732 2.481", "O 1.452 1.956 0.169", "O -1.063 0.327 3.179", "O 2.036 -1.417 0.751", "H -1.500 0.873 0.164", "H -3.727 -1.932 -0.493", "H 0.503 -1.989 0.590", "H -0.987 1.753 -1.989", "H 1.667 -0.158 -2.464", "H 0.456 2.060 -0.104", "H 2.017 1.115 3.205", "H 0.575 0.592 2.832", "H 1.471 1.543 1.093", "H 1.904 1.260 -0.477", "H -1.199 -0.505 3.658", "H -1.413 0.162 2.271", "H 2.252 -0.874 -0.045", "H 1.951 -0.751 1.466"], "saddle 1": ["O -2.432 -2.627 -0.022", "Si -1.363 -1.389 0.082", "O -0.108 -1.972 0.948", "O -2.116 -0.151 0.822", "O -0.800 -0.948 -1.377", "Si -0.868 -0.094 -2.755", "O 0.491 -0.122 -3.672", "O -1.900 1.182 -2.805", "F -1.762 -1.101 -3.690", "F 2.220 -1.740 -0.056", "F 0.366 1.422 -1.636", "O 0.428 -0.805 3.380", "O 2.236 0.618 -0.163", "O -0.812 2.168 0.643", "O 1.383 1.428 2.214", "H -3.319 -2.440 -0.364", "H 0.809 -1.935 0.537", "H -1.668 0.743 0.797", "H 1.190 0.459 -3.335", "H -1.567 1.968 -2.347", "H 1.493 0.926 -0.787", "H 0.211 -1.297 2.551", "H 1.090 -1.351 3.831", "H 1.983 0.943 0.751", "H 2.240 -0.510 -0.127", "H -0.074 2.050 1.280", "H -0.393 1.995 -0.234", "H 1.952 1.948 2.801", "H 1.089 0.631 2.733"], "intermediate 1": ["O -2.150 -1.010 -2.894", "Si -1.026 -0.770 -1.723", "O -0.126 -2.124 -1.621", "O -0.074 0.470 -2.218", "O -1.766 -0.388 -0.337", "Si -1.617 -0.157 1.298", "O -2.997 0.016 2.219", "O -0.056 -0.060 1.938", "F -1.621 -1.817 1.637", "F 1.398 -1.860 2.490", "F -1.574 1.587 1.069", "O 1.642 1.870 1.255", "O -0.824 2.827 -1.195", "O 2.117 -2.165 -0.091", "O 2.441 0.475 -0.947", "H -2.831 -1.683 -2.750", "H 0.674 -2.153 -1.036", "H -0.342 1.384 -1.921", "H -3.309 0.930 2.275", "H 0.491 0.752 1.735", "H 0.730 -1.085 2.263", "H 1.229 2.690 0.944", "H 1.971 1.419 0.433", "H -1.091 2.467 -0.319", "H -0.056 3.391 -1.014", "H 2.744 -2.887 -0.251", "H 1.933 -2.169 0.876", "H 2.468 -0.453 -0.626", "H 1.623 0.502 -1.489"], "saddle 2": ["O 0.006 1.418 -1.888", "Si -1.007 0.845 -0.734", "O -0.943 1.785 0.605", "O -2.507 0.918 -1.390", "O -0.670 -0.706 -0.350", "Si -2.165 -1.947 1.526", "O -0.932 -1.510 2.443", "O -3.156 -0.833 0.877", "F -1.816 -3.056 0.428", "F -3.084 -2.799 2.547", "F 2.800 0.423 0.760", "O 0.764 0.507 2.258", "O 1.829 -1.517 -0.686", "O 1.594 -0.435 -3.277", "O 2.291 2.328 -0.905", "H 0.850 1.839 -1.544", "H -0.340 1.445 1.314", "H -3.158 0.402 -0.882", "H -0.282 -0.771 2.267", "H -3.879 -0.491 1.426", "H 0.940 0.205 -2.918", "H 1.613 0.464 1.707", "H 1.017 0.810 3.142", "H 1.890 -1.227 -1.623", "H 2.278 -0.801 -0.159", "H 1.085 -1.011 -3.868", "H 0.266 -1.052 -0.445", "H 2.195 3.146 -0.396", "H 2.520 1.620 -0.232"], "the products' complex": ["O -0.086 -2.009 2.184", "Si 0.964 -0.762 2.283", "O 1.643 -0.826 3.775", "O 2.234 -0.859 1.270", "O 0.120 0.626 2.036", "Si 0.939 -0.452 -2.385", "O 1.708 0.231 -1.078", "O -0.584 -1.153 -2.317", "F 1.629 -1.945 -2.014", "F 1.720 -0.435 -3.827", "F 0.216 1.069 -2.810", "O -1.518 2.373 -1.075", "O 0.854 2.491 0.236", "O -1.660 -2.122 -0.017", "O -2.362 0.487 0.765", "H -0.657 -2.081 1.377", "H 1.063 -0.946 4.541", "H 2.094 -0.514 0.345", "H 1.461 1.144 -0.808", "H -1.301 -0.548 -2.557", "H 1.253 3.361 0.386", "H -1.048 1.897 -1.786", "H -1.885 1.663 -0.491", "H -2.316 -0.436 0.437", "H -0.025 2.644 -0.198", "H -2.178 -2.924 -0.183", "H -1.226 -1.888 -0.875", "H -1.549 0.563 1.312", "H 0.496 1.352 1.474"]}, "notes_on_the_results": {"doubts": ["For saddle 2: the surface is so flat that the vibrations don't confirm it as a saddle."]}, "run_times": ["search by a learned potential (OrbMol-v2) plus a model of solvation (29 atoms): 859 s on 32 vCPUs (Intel Xeon).", "convergence of saddles, with the descents to their ends, by B3LYP-D4 in C-PCM water, in PySCF, 7 runs (29 atoms): 547 to 5,554 s each on 16 vCPUs (AMD EPYC).", "relaxation of the lowest candidates by B3LYP-D4 in C-PCM water, in PySCF, 3 runs (29 atoms): 444 to 618 s each on 16 vCPUs (AMD EPYC, Intel Xeon).", "vibrations by B3LYP-D4 in C-PCM water, in PySCF, 5 runs (29 atoms): 577 to 1,502 s each on 32 vCPUs (AMD EPYC, Intel Xeon).", "def2-TZVPD single points in PySCF, in four functionals in SMD water, and in ωB97M-V also in C-PCM and a vacuum, 9 runs (29 atoms): 885 to 1,270 s each on 8 vCPUs (AMD EPYC, Intel Xeon).", "search by a learned potential (OrbMol-v2) plus a model of solvation, 2 runs (14 to 15 atoms): 110 to 422 s each on 16 vCPUs (AMD EPYC, Intel Xeon).", "relaxation of the lowest candidates by B3LYP-D4 in C-PCM water, in PySCF (14 atoms): 283 s on 8 vCPUs (AMD EPYC).", "vibrations by B3LYP-D4 in C-PCM water, in PySCF (14 atoms): 184 s on 16 vCPUs (AMD EPYC).", "relaxation of the lowest candidates by B3LYP-D4 in C-PCM water, in PySCF, 4 runs (2 to 15 atoms): 12 to 178 s each on 4 vCPUs (AMD EPYC, Intel Xeon).", "vibrations by B3LYP-D4 in C-PCM water, in PySCF, 4 runs (2 to 15 atoms): 7 to 337 s each on 4 vCPUs (AMD EPYC).", "search by a learned potential (OrbMol-v2) plus a model of solvation, 3 runs (2 to 9 atoms): 11 to 208 s each on 4 vCPUs (AMD EPYC).", "def2-TZVPD single points in PySCF, in four functionals in SMD water, and in ωB97M-V also in C-PCM and a vacuum, 5 runs (2 to 15 atoms): 11 to 247 s each on 4 vCPUs (AMD EPYC, Intel Xeon)."]}